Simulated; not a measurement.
{"formula": "Fe2Pd6Zn", "space_group": "Fmmm", "property": "plasma frequency and Fermi velocity", "method": {"name": "r²SCAN", "program": "The DFT code and BoltzTraP2 26.3.1", "known_error": "In our tests on 28 metals, its plasma frequencies missed the measured ones by 13% in the median and were mostly too high, most of all in the magnets Fe and FeSn, at 1.7 and 2.6 times the measured."}, "notes": ["BoltzTraP2 interpolated the bands from 2615 irreducible k-points. The sums over the Fermi surface are at 300 K, without spin–orbit coupling. The plasma frequency is Drude's, unscreened. All electrons are taken to have one mean free path λ, which isn't calculated. Correlations that make electrons heavier are left out.", "These are the figures of the magnetic order that is given, and can change much with that order.", "The remaining notes are on the crystal's structure and ground state.", "r²SCAN puts the magnetic metals Cr, Fe and Co too low in energy beside many of their compounds, so one that has been made can seem unstable, most of all where that element is among its competing phases.", "r²SCAN can give a metal moments that are too large, or that the real one lacks, and can choose the wrong order."], "structure": {"cell": {"a": 4.086, "b": 10.292, "c": 12.25}, "sites": [["Fe", "8i", 0, 0, 0.3356], ["Pd", "8h", 0, 0.3438, 0], ["Pd", "16m", 0, 0.1534, 0.168], ["Zn", "4a", 0, 0, 0]], "relaxed_in": "r²SCAN", "starting_structure": "a calculated one from the Alexandria database"}, "values": {"plasma_frequency_eV": 3.6, "rms_fermi_velocity_1e5_m_per_s": 4.53, "resistivity_times_mean_free_path_1e-16_ohm_m2": 19.5, "lowest_plasma_frequency_eV": 3.01, "highest_plasma_frequency_eV": 4.36, "resistivity_times_mean_free_path_along_best_axis_1e-16_ohm_m2": 14.3, "resistivity_times_mean_free_path_along_worst_axis_1e-16_ohm_m2": 28.7}, "ground_state": {"method": "r²SCAN", "program": "dft", "energy_above_hull_meV_per_atom": 16, "magnetic_order": "antiferromagnetic"}, "notes_on_the_results": {"notes": ["The plasma frequency is 4.36 eV along a, 3.29 along b and 3.01 along c, with a root mean square of 3.60. On their own k-mesh, these sums have 0.35 states per eV and atom at the Fermi level.", "The resistivity times λ is 14.3 × 10⁻¹⁶ Ω m² along a, 20.4 along b and 28.7 along c, with a harmonic mean of 19.5."]}, "run_times": {"this_property": ["r²SCAN single point with band energies, 25 runs (18 atoms, 384 k-points, spin-polarised): from 47 s (bands at 68 k-points) to 1.9 min (bands at 290 k-points) on 16 vCPUs (AMD EPYC), summing to 38 min.", "BoltzTraP2, band interpolation and Boltzmann transport, 5 runs (18 atoms, 20 bands): from 6 s (68 irreducible k-points) to 55 s (2,615 irreducible k-points) on 4 vCPUs (AMD EPYC), summing to 87 s.", "Together these used 10 vCPU-hours."]}}